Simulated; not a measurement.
{"formula": "LiV2I6", "space_group": "C2", "property": "orbital make-up of the electronic states", "method": {"name": "r²SCAN+U+rVV10 (U = 1 eV on V), with Löwdin's projections of the states", "program": "our DFT code", "known_error": "In our tests on eleven compounds of Cr to Ni, VASP's U, which acts on other orbitals than our DFT code's, gave the d states 1 to 9 points more of the valence edge, in one made the lowest empty state another band's, and moved the d states' centre up by up to 0.4 eV and the anion's p down by up to 0.6 in the five where those were compared, while another choice of orbitals often changes a share by 10 to 60% of itself."}, "notes": ["Our DFT code projects the states on free atoms' orbitals, made orthogonal by Löwdin's method, and our own script averages over energy, so counts and shares are approximate.", "A shell's centre is the mean energy of the middle 80% of its filled states, over all its element's atoms, and its marks are the means around their 10% and 90% points. Its count includes its share of the bonds, so a formally empty shell has one too.", "Energies are from the valence-band top, and states are counted down to −17 eV. A shell may have gaps between its marks, so its centre is a mean and needn't be a level. Weight in a distant band can pull a mark far out, and the centre too.", "The U lowers the filled states of the shell that it acts on and raises the empty ones, so these figures depend on its size.", "The shares of the highest filled and the lowest empty state are means over any states that are degenerate with them. Those within 0.3 eV can differ, since a flatter band nearby can outweigh that state.", "The rest of the states lies in shells that aren't named, such as most elements' outer s, or in no orbital, as between the atoms. Most metals' empty p shells aren't projected on, so their neighbours' counts and shares take in part of that weight.", "These states are calculated without spin–orbit coupling, which would split I 5p.", "The remaining notes are on the crystal's structure and ground state.", "In our tests on five chlorides and bromides, the gap in r²SCAN with a U was up to 1.5 eV too narrow.", "r²SCAN+U+rVV10 can choose the wrong magnetic order, or give one to a crystal that really has none.", "With a U, an order of the d orbitals can distort a crystal far more than it really does."], "caution": "The crystal's structure or ground state is in some doubt; see the notes after the results.", "structure": {"cell": {"a": 7.019, "b": 12.265, "c": 6.794, "beta": 90.44}, "sites": [["Li", "2a", 0, 0, 0], ["V", "2a", 0, 0.3352, 0], ["V", "2a", 0, 0.6675, 0], ["I", "4c", 0.1545, 0.5045, 0.2394], ["I", "4c", 0.1681, 0.8266, 0.239], ["I", "4c", 0.1777, 0.1718, 0.2374]], "relaxed_in": "r²SCAN+U+rVV10 (U = 1 eV on V)", "starting_structure": "a guess, made by putting other elements into another crystal's structure, and relaxing or resizing it with learned potentials"}, "values": {"filled_shells": {"V 3d": {"electrons_per_atom": 3.6, "centre_eV": -1.52, "lower_mark_eV": -3.5, "upper_mark_eV": -0.2}, "I 5p": {"electrons_per_atom": 5.4, "centre_eV": -2.39, "lower_mark_eV": -3.9, "upper_mark_eV": -1.0}}, "shares_within_0.3_eV_of_the_valence_band_top_percent": {"V 3d": 73, "I 5p": 26, "the rest": 1}, "shares_within_0.3_eV_of_the_conduction_band_bottom_percent": {"V 3d": 85, "I 5p": 13, "the rest": 2}, "shares_of_the_highest_filled_state_percent": {"V 3d": 64, "I 5p": 35, "the rest": 1}, "shares_of_the_lowest_empty_state_percent": {"V 3d": 91, "I 5p": 6, "the rest": 3}, "other_spins_edge_below_the_valence_band_top_eV": 0.62, "other_spins_edge_above_the_conduction_band_bottom_eV": 1.43, "top_and_bottom_have_opposite_spins": false}, "ground_state": {"method": "r²SCAN+U+rVV10", "program": "our DFT code", "energy_above_hull_meV_per_atom": 0, "magnetic_order": "ferromagnetic", "kind_of_order_is_decided_in_this_method": false}, "notes_on_the_results": {"notes": ["The remaining notes are on the crystal's structure and ground state.", "The crystal's structure is within 0.1 Å of space group P-31m.", "The crystal's relaxation began in space group P-31m with 9 atoms in the primitive cell, and didn't keep that symmetry.", "The magnetic order is undecided, since the lowest states are too close to rank with confidence.", "The gap depends on the order: in r²SCAN+U+rVV10 and on the same k-points, another state, with opposed spins and no net moment, has a gap that is 0.08 eV wider.", "The electrons with a U may settle in several states, and this is the lowest that a search found in this cell."]}, "run_times": {"this_property": ["Our DFT code, r²SCAN+U+rVV10 single point with density of states (9 atoms, 5×5×5 k-mesh, 648-point k-mesh for the density of states, spin-polarised): 77 s on 16 vCPUs (AMD EPYC)."]}}